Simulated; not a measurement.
{"formula": "Mg3Te2Se", "space_group": "Cc", "property": "surface energy and band edges", "of": {"face": "(0 0 1)", "terminations": ["half a plane of Mg, with 2 Mg at 0.16 Å beneath it as cut", "half a plane of Mg, with Te2Se at 2.60 Å beneath it as cut"]}, "method": {"name": "r²SCAN+rVV10 on a slab", "program": "dft"}, "notes": ["The cut leaves half of one plane on each side, and a face that ends in a whole plane can have very different values.", "The cut breaks 5.9 Mg–Te (2.77 to 2.79 Å) and 2.0 Mg–Se (2.59 to 2.60 Å) bonds per nm², for the two new faces together.", "The slab's two sides differ, so its energy and stress are their means, and any pair of numbers is in the order of the terminations.", "The slab is bare and stoichiometric. A learned potential (PET-OMat) chose its cut.", "The values leave out spin–orbit coupling.", "The remaining notes are on the crystal's structure and ground state.", "The gap in r²SCAN+rVV10 is typically 20 to 30% too narrow, by our tests.", "With spin–orbit coupling a gap in r²SCAN+rVV10 is usually too narrow, so it needn't be nearer the real one than the gap without."], "caution": "Some of these results are doubtful; see the notes after them.", "values": {"mean_surface_energy_J_per_m2": null, "ionisation_energy_eV": null, "electron_affinity_eV": null}, "structure": {"cell": {"a": 7.672, "b": 13.301, "c": 7.658, "beta": 109.33}, "sites": [["Mg", "4a", 0, 0.0735, 0], ["Mg", "4a", 0.0055, 0.239, 0.5225], ["Mg", "4a", 0.0302, 0.416, 0.023], ["Te", "4a", 0.3851, 0.0843, 0.1393], ["Te", "4a", 0.3874, 0.254, 0.6392], ["Se", "4a", 0.3868, 0.4202, 0.1406]], "relaxed_in": "r²SCAN+rVV10", "starting_structure": "a calculated one from the Alexandria database", "slab": {"atoms": 72, "thickness_A": 21.7, "surface_cell": {"a": 7.68, "b": 13.29, "gamma": 90.0}}}, "ground_state": {"method": "r²SCAN+rVV10", "program": "dft", "energy_above_hull_meV_per_atom": 18, "magnetic_order": "none"}, "notes_on_the_results": {"notes": ["As cut, the slab has an electric field inside, from a polar cut or from charge that passes between its sides, and it wasn't relaxed. Another termination of this face needn't have one. Such a field tilts a slab's levels, and makes its energy depend on its thickness. So its figures are unreliable, and none is given as a value."], "on_the_method": {"known_error": "None applies, since it gives no value."}}, "run_times": {"this_property": ["The learned potential PET-OMat, first guess at the structure, which DFT may not use (12 atoms): 7 s on 4 vCPUs (AMD EPYC).", "The learned potential PET-OMat, screening and relaxations of candidate slabs, 3 runs (at most 128 atoms): from 58 s (1 face) to 6.1 min (14 faces) on 16 vCPUs, summing to 8.8 min.", "r²SCAN+rVV10 single point, 17 runs: from 16 s (24 atoms, 24 k-points) to 7.9 min (72 atoms, 40 k-points, cell with vacuum) on 16 vCPUs (AMD EPYC), summing to 26 min.", "r²SCAN+rVV10 single point, 7 runs: from 17 s (12 atoms, 36 k-points) to 63 s (24 atoms, 9 k-points, cell with vacuum) on 4 vCPUs, summing to 3.6 min.", "r²SCAN+rVV10 relaxation in a fixed cell, 2 runs (24 atoms, 9 k-points, cell with vacuum, 4 steps): 1.8 to 3.8 min each on 4 vCPUs.", "r²SCAN+rVV10 relaxation in a fixed cell, 7 runs (cell with vacuum): from 34 s (24 atoms, 9 k-points, 4 steps) to 2.3 min (36 atoms, 25 k-points, 5 steps) on 16 vCPUs (AMD EPYC), summing to 7.9 min.", "r²SCAN+rVV10 single point with band energies, 4 runs (cell with vacuum): from 62 s (36 atoms, 9 k-points, bands at 20 k-points) to 5.6 min (96 atoms, 4 k-points, bands at 12 k-points) on 16 vCPUs, summing to 12 min.", "r²SCAN+rVV10 single point with band energies (12 atoms, 3×3×3 k-mesh, bands at 1 k-point): 13 s on 4 vCPUs (AMD EPYC).", "HSE06 single point with band energies (12 atoms, 3×3×3 k-mesh, bands at 3 k-points): 38 s on 16 vCPUs (AMD EPYC).", "HSE06 single point, 4 runs (cell with vacuum): from 4.2 min (24 atoms, 4 k-points) to 14 min (24 atoms, 9 k-points) on 16 vCPUs, summing to 28 min.", "Together these used 23 vCPU-hours.", "These runs were for 5 cuts of its faces together."]}}